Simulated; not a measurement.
{"formula": "Cu3MgFe4O12", "space_group": "Im-3", "property": "magnetic ground state among collinear orders", "method": {"name": "r²SCAN+U (U = 2.5 eV on Fe)", "program": "dft", "known_error": "On oxides and halides with a U in our tests, it told rightly whether a magnet has a net moment or is an antiferromagnet in 158 of 184, missed measured ordered moments by 0.3 μB on average, and gave an order to 10 of 11 that really have none. Its competing phases and elements may have used any of our builds. Put on one zero, their energies agreed within 0.13 meV per atom in nine of ten, but about one magnetic run in fifty ended in another state."}, "notes": ["The moments are spins alone, and a site's is that within a sphere whose radius is about 0.4 of its atom's shortest bond.", "r²SCAN binds monovalent Cu in oxides too weakly against divalent Cu and the metal, by about 0.1 eV for each Cu atom in our test against measurement. So it makes Cu₂O unstable against CuO and Cu, though the real one is stable."], "caution": "Some of these results are doubtful; see the notes after them.", "values": {"magnetic_order": "antiferromagnetic", "kind_of_order_is_decided_in_this_method": true, "net_moment_μB_per_formula_unit": 0.0, "site_moments_μB": {"Fe": [3.81, -3.81], "O": [0.08, -0.08, 0.0]}, "list_of_orders": [{"order": "the ground state's order (spins opposed in 2/3 of the Fe–Fe pairs at 3.66 Å and 2/3 at 5.17 Å)", "energy_meV_per_magnetic_atom": -36}, {"order": "spins opposed in 1/3 of the Fe–Fe pairs at 3.66 Å and 2/3 at 5.17 Å", "energy_meV_per_magnetic_atom": -31}, {"order": "spins opposed in all of the Fe–Fe pairs at 3.66 Å and none at 5.17 Å", "energy_meV_per_magnetic_atom": -29}, {"order": "spins opposed in 1/3 of the Fe–Fe pairs at 3.66 Å and half at 5.17 Å", "energy_meV_per_magnetic_atom": -17.7}, {"order": "parallel spins", "energy_meV_per_magnetic_atom": 0}]}, "structure": {"cell": {"a": 7.307}, "sites": [["Cu", "6b", 0, 0.5, 0.5], ["Mg", "2a", 0, 0, 0], ["Fe", "8c", 0.25, 0.25, 0.25], ["O", "24g", 0, 0.1672, 0.3105]], "relaxed_in": "r²SCAN+U (U = 2.5 eV on Fe)", "starting_structure": "a calculated one from the Alexandria database"}, "ground_state": {"method": "r²SCAN+U", "program": "dft", "energy_above_hull_meV_per_atom": 108}, "notes_on_the_results": {"notes": ["By their coarse meshes of k-points, the list's energies can be several meV off.", "Spins are opposed in 2/3 of the Fe–Fe pairs at 3.65 Å and in 2/3 at 5.17 Å. The spins form alternating (110) layers, 2.6 Å apart.", "This is the lowest state found from nine collinear starts. The list's distances and energies, per Fe, are from rougher runs with fewer k-points, on the structure relaxed from parallel spins. With the two compared states relaxed and with the full k-points, this state lies 38 meV per Fe below parallel spins. The list leaves out the state without moments, which lies at +1908.", "In its magnetic order, a distortion strains the crystal by up to 0.7% and shifts atoms by up to 0.01 Å, which is averaged out in the structure that is given.", "The electrons with a U may settle in several states, and this is the lowest that a search found in this cell.", "The crystal comes out as a metal with its U, which suits insulators: a U favours moments, and an order of charges or orbitals that would open a gap can be missed."]}}